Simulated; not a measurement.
{"formula": "ZnMn2O4", "space_group": "I4_1/amd", "property": "relaxed structure and ground state", "method": {"name": "PBE0", "program": "dft", "in_general": "The crystal is relaxed with density functional theory in a plane-wave PAW code, using PBE0, a hybrid functional with a quarter of exact exchange, with spin. DFT starts from a learned potential's guess (PET-MAD or PET-OMat) where that lies near the starting structure, and from the starting structure too where the guess goes far. A few collinear magnetic orders are tried wherever a moment survives, and the relaxation keeps the starting symmetry unless such an order lowers it. All this is at 0 K, for perfectly ordered crystals, without zero-point energy, spin–orbit coupling, a Hubbard U or long-range dispersion forces. Here r²SCAN relaxes each crystal first and searches its magnetic orders. PBE0 then relaxes it again on a coarser k-mesh, and its energy is corrected to the usual mesh by the change that r²SCAN shows between the two. In HSE06, where we tested it, that leaves an error of about 2 meV per atom in an insulator, and up to 20 in a metal. Where both functionals give a crystal no moments and a gap of over 0.15 eV, and r²SCAN shows that the coarser mesh displaces its structure, that is corrected in the same way."}, "structure": {"origin_choice": 2, "cell": {"a": 5.699, "c": 9.31}, "sites": [["Zn", "4a", 0, 0.75, 0.125], ["Mn", "8d", 0, 0, 0.5], ["O", "16h", 0, 0.0258, 0.2543]], "relaxed_in": "PBE0", "starting_structure": "a measured one from the Crystallography Open Database", "before_relaxation": {"space_group": "I4_1/amd", "origin_choice": 2, "cell": {"a": 5.722, "c": 9.236}, "sites": [["Zn", "4a", 0, 0.75, 0.125], ["Mn", "8d", 0, 0, 0.5], ["O", "16h", 0, 0.023, 0.261]]}}, "values": {"volume_Å3_per_atom": 10.8, "density_g_per_cm3": 5.26, "formation_energy_eV_per_atom": -1.867, "band_gap_eV": 3.86, "least_direct_gap_eV": 3.95, "magnetic_order": "antiferromagnetic", "net_spin_moment_μB_per_formula_unit": 0.0, "largest_atomic_spin_moment_μB": 3.3}, "measured": ["Measured at an unlisted temperature: a = 5.722 Å and c = 9.236 Å (Annales de Chimie, page 301, 1972; COD 9012842). The relaxed volume is the same. In the measured cell, the relaxed fractional coordinates put every atom within 0.07 Å of its measured place."], "notes_on_the_results": {"notes": ["Relaxed ZnMn₂O₄: space group I4_1/amd, 14 atoms in the primitive cell, 10.80 Å³ per atom, 5.26 g/cm³", "Neighbours: Zn has 4 O at 1.98 Å [ZnO₄ tetrahedron, angles 105 to 112°]. Mn has 6 O (4 at 1.91 and 2 at 2.29 Å) [MnO₆ octahedron, uneven bonds, angles 84 to 96°]. O has 3 Mn (2 at 1.91 and 1 at 2.29 Å) and 1 Zn at 1.98 Å. The shortest Mn–Mn distance is 2.85 Å, Zn–Mn 3.39 Å and Zn–Zn 3.68 Å.", "Formation energy: −1.867 eV per atom, from hcp Zn (space group P6_3/mmc), antiferromagnetic δ-Mn (space group Im-3m, not its usual form) and O₂ molecules.", "Magnetism: antiferromagnetic, with no net moment. Spins are opposed in all of the Mn–Mn pairs at 2.85 Å and in half at 3.08 Å. The spins form alternating (110) layers, 2.0 Å apart. The moments within atomic spheres, whose radii are about 0.4 of each atom's shortest bond and so grow with it, are Mn ±3.30, O ±0.05 μB. r²SCAN searched the magnetic orders from eight collinear starts, and its best with opposed spins was then relaxed in PBE0, as were parallel spins. In PBE0 it lies 51 meV per Mn below them. In r²SCAN itself, the best order with opposed spins lies 68 meV per Mn below parallel spins.", "This order strains the crystal by up to 0.3%, which is averaged out in the structure above.", "r²SCAN had relaxed the crystal to 10.75 Å³ per atom.", "Band gap (PBE0): 3.86 eV, indirect, from a point near k = (0.34, 0.34, 0.46) to a point near k = (0.5, 0.5, 0.5). At their nearest, the two edges' k-points lie 0.25 Å⁻¹ apart. The least direct gap is 3.95 eV, at a point near k = (0.5, 0.5, 0.5). On this structure r²SCAN's gap is 1.32 eV, from the zone-boundary point k = (0.5, 0.5, 0) to a point near k = (0.5, 0.5, 0.5), and its least direct gap is 1.39 eV. Here k is in the reciprocal axes of the conventional cell."]}, "run_times": {"this_calculation": ["r²SCAN single point, 14 runs (spin-polarised): from 10 s (14 atoms, 75 k-points, light settings) to 24 s (28 atoms, 36 k-points, light settings) on 4 vCPUs, summing to 3.7 min.", "r²SCAN single point, 4 runs (spin-polarised): from 8 s (28 atoms, 54 k-points, light settings) to 13 s (14 atoms, 245 k-points) on 16 vCPUs, summing to 41 s.", "r²SCAN relaxation, 2 runs (14 atoms, spin-polarised, 6 steps): 6 s (5×5×5 k-mesh) and 7 s (75 k-points) on 16 vCPUs.", "PBE0 single point, 2 runs (14 atoms, 32 k-points, spin-polarised): 17 to 53 s each on 16 vCPUs.", "PBEsol+U single point, 4 runs (14 atoms, 16 k-points, spin-polarised): 6 to 8 s each on 4 vCPUs (Intel Xeon), summing to 27 s.", "PBEsol+U search for the lowest filling of the orbitals, 2 runs (14 atoms, 16 k-points, spin-polarised, light settings): 9 to 15 s each on 4 vCPUs (Intel Xeon).", "PBE0 single point, 2 runs (14 atoms, 32 k-points, spin-polarised): 33 to 53 s each on 16 vCPUs (AMD EPYC).", "PBE0 relaxation, 2 runs (14 atoms, 32 k-points, spin-polarised): 49 s (6 steps) and 79 s (5 steps) on 16 vCPUs.", "r²SCAN single point with band energies, 3 runs (14 atoms, 245 k-points, spin-polarised): from 9 s (bands at 17 k-points) to 14 s (bands at 49 k-points) on 16 vCPUs, summing to 33 s.", "PBE0 single point with band energies (14 atoms, 4×4×4 k-mesh, bands at 1 k-point, spin-polarised): 31 s on 16 vCPUs (AMD EPYC).", "Together these used 2.1 vCPU-hours."]}}